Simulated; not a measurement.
{"step": "Al(iPr-amd)I* → AlI* + iPr-amd*", "abbreviations": {"iPr-amd": "N,N'-diisopropylacetamidinate, C8H17N2"}, "face": "θ-CuAl₂(101)", "about": "Part of a network of reactions for the thermal atomic layer deposition of CuAl2 on itself. The slab was cut from the crystal at rev-vdW-DF2's lattice (a = 6.044, c = 4.870 Å), and is 6.3 Å thick, with its lowest 42% of atoms held and Al and Cu outermost. In rev-vdW-DF2 its surface energy is 20% above that of the lowest face that was tried, (001), at chemical potentials midway between those of the film's equilibria with its two neighbouring solids. In rev-vdW-DF2's tests of this slab with Cl, CO and an adatom, a finer k-mesh than the energies' moved an energy of adsorption by up to 0.03 eV (2.5%), a wider cell (where the site was the same) by 0.01 eV (1.1%), and more held layers by 0.11 eV (10.4%), where the percentages are of those energies' mean size. By rev-vdW-DF2's static energies this ending would take up more Al even at the film's Al-poor limit, so a lone fragment here binds to a face that would probably be partly covered. The film is taken to be this form of the crystal, though it may grow in another, or be amorphous.", "method": "Plane-wave PAW DFT in our DFT code. rev-vdW-DF2 made the structures and vibrations, from starts that learned potentials proposed, and r²SCAN+rVV10, optB88-vdW and RPBE are single points on those structures. optB88-vdW is close kin to rev-vdW-DF2, so their agreement shows little, and RPBE has no dispersion, so it binds large fragments too weakly. A star marks what is adsorbed. Each fragment is alone in its cell on a clean face, where a film that grows is crowded and rough. Energies are electronic, with no zero-point energy unless they say so. The slab is Al64Cu32, with its lowest 40 atoms held, in a cell of 1.88 nm² by 25 Å, with a dipole correction. Its k-mesh is 2×2 shifted for structures and 2×2 shifted for energies, which are extrapolated from a Gaussian smearing of 0.2 eV. Each energy had a search for lower electronic states. rev-vdW-DF2's also tested for a magnet, and the other methods have spin only where it found one. Wavenumbers are with the slab held still, so by the reduced mass the stretch of a bond to one of its atoms is too low, by up to about half where that atom is much the lighter. Reactants and products are each at their lowest found, and apart, from runs that aren't among those timed here. Atoms count as bonded within 1.22 times the sum of their covalent radii plus 0.1 Å, and hollows of different stacking aren't told apart.", "search": "The learned potential PET-MAD began 32 scans, and refined the lowest, which it also tried at 24 other places. Another learned potential climbed from 32 copies of the lowest tops. DFT tried 3 of the lowest paths, and a lower one may exist. Moves between sites and conformers are taken to be faster than the step. One calculator jumped between all these structures, which is the likely cause of any warning on its trajectory's energy.", "known_errors": ["Against 15 barriers of small molecules on Ru, Rh, Ir and NiAl, derived from measurements (three are those of functionals that match molecular beams, one of them RPBE), the mean absolute error was 0.41 eV (46% of the mean size) in rev-vdW-DF2, 0.50 (55%) in r²SCAN+rVV10, 0.35 (39%) in optB88-vdW and 0.16 (18%) in RPBE. On average rev-vdW-DF2 put the 7 from the gas 0.56 eV (77%) too low, the 5 splittings on the surface 0.29 eV (31%) too low and the 3 recombinations 0.28 eV (22%) too high. In rev-vdW-DF2, 29 differences between them of over 0.2 eV (0.87 on average) were 58% off, and 86% had the right sign. So rev-vdW-DF2 missed our pass mark (0.2 eV and 25%, with differences under 50% off and 85% right in sign). RPBE met it. Trends between faces are barely tested. No measured case had a halogen, a precursor or a large ligand, or was on Mo or a silicide.", "In all 26 whole reactions that were checked against tabulated enthalpies (of metal halides, carbonyls and RuO₄), all four methods put the way from the gaseous precursor to the film too far uphill, by a mean 1.6 to 1.9 eV a molecule (47% to 57% of the mean size). Their spread doesn't show this error, and how it's shared among the steps is unknown.", "A random 162 steps were searched again on PET-MAD alone, about three times as hard and from another seed. In rev-vdW-DF2 its top was over 0.1 eV lower (about 14% of a typical barrier) in 24, and that much higher in 11. Only 10 of the lower ones were converged saddles that lead to the products, and those were at most 0.5 eV lower.", "As a test of the program alone, VASP made r²SCAN+rVV10 single points on the same structures for 1099 steps of smaller fragments without spin. Its barriers differed from our DFT code's by a mean 0.004 eV (0.6% of their mean size), and by at most 0.03."], "outcome": "The top is a saddle that was converged on DFT's forces, with a negative curvature along its mode. DFT relaxations from its two sides gave the structures before and after it. Those could stop at 0.05 eV/Å, so either may be a shelf and no true minimum.", "top_above_the_reactants_eV": {"rev-vdW-DF2": 1.2, "r²SCAN+rVV10": 1.38, "optB88-vdW": 1.25, "RPBE": 1.31, "range": "0.18 eV, 14% of their mean size (0.18 eV without RPBE)"}, "reaction_energy_eV": {"rev-vdW-DF2": 0.39, "r²SCAN+rVV10": 0.47, "optB88-vdW": 0.48, "RPBE": 0.25, "range": "0.23 eV, 58% of their mean size (0.09 eV without RPBE)", "signs": "agree"}, "rates": {"about": "By transition-state theory, at kT/h over the highest in free energy of the top and the two sides, with no tunnelling, diffusion or count of equivalent paths. Where two fragments meet, a constant is per site, and is to be multiplied by both coverages. The adsorbate's atoms vibrate harmonically on a rigid slab, with imaginary modes and those under 50 cm⁻¹ raised to that, which understates the entropy of what is loosely bound.", "°C": [200, 300, 400], "forward": {"rev-vdW-DF2_zero_point_change_to_the_top_eV": 0.0, "rev-vdW-DF2_prefactor_over_the_top_at_300_°C_per_s": "1.7e+12", "log10_rate_constant_per_s": {"rev-vdW-DF2": [-0.6, 1.6, 3.2], "r²SCAN+rVV10": [-2.5, 0.1, 1.9], "optB88-vdW": [-1.1, 1.2, 2.9], "RPBE": [-1.8, 0.7, 2.4], "range": [1.9, 1.5, 1.3], "range_without_RPBE": [1.9, 1.5, 1.3]}}, "backward": {"rev-vdW-DF2_zero_point_change_to_the_top_eV": 0.02, "rev-vdW-DF2_prefactor_over_the_top_at_300_°C_per_s": "2.9e+11", "log10_rate_constant_per_s": {"rev-vdW-DF2": [2.6, 4.1, 5.2], "r²SCAN+rVV10": [1.6, 3.3, 4.5], "optB88-vdW": [3.0, 4.5, 5.5], "RPBE": [0.0, 2.0, 3.4], "range": [3.0, 2.5, 2.1], "range_without_RPBE": [1.4, 1.2, 1.0]}}}, "in_rev-vdW-DF2": {"apart": {"Al(iPr-amd)I*": "Al to 1 Al and 1 Cu; N to 1 Al", "AlI*": "Al to 5 Al and 1 Cu", "iPr-amd*": "C to 1 Al; N to 1 Al and 1 Cu; N to 1 Al"}, "along_the_path": {"before": {"eV_against_the_top_on_the_structures_mesh": -1.15, "parting_Al1–N7_Å": 1.92, "bonded": "Al to 1 Al and 1 Cu; I to 1 Al"}, "top": {"eV_against_the_top_on_the_structures_mesh": 0.0, "parting_Al1–N7_Å": 2.67, "bonded": "Al to 2 Al and 1 Cu; N to 1 Cu; N to 1 Al"}, "after": {"eV_against_the_top_on_the_structures_mesh": -0.61, "parting_Al1–N7_Å": 4.31, "bonded": "Al to 5 Al and 1 Cu; N to 1 Cu; N to 1 Al"}}, "at_the_top": {"bonds_to_the_slab_Å": {"Al1–Al(s)": [2.6, 2.64], "Al1–Cu(s)": [2.69], "N7–Cu(s)": [2.11], "N18–Al(s)": [1.93]}, "own_bonds_Å": {"C2–C6": 1.51, "C6–N7": 1.35, "N7–C8": 1.5, "C8–C10": 1.53, "C8–C14": 1.52, "C6–N18": 1.34, "N18–C19": 1.49, "C19–C21": 1.53, "C19–C25": 1.53, "Al1–I29": 2.56}, "bader_charge_e": -0.79, "bader_charges_e": {"Al1": 0.75, "C2": 0.01, "C6": 0.98, "N7": -1.13, "C8": 0.33, "C10": 0.01, "C14": 0.01, "N18": -1.38, "C19": 0.31, "C21": 0.01, "C25": 0.01, "I29": -0.7}, "work_function_eV": {"clean": 4.58, "with_it": 4.05}, "d_band_centre_of_the_bonded_atoms_when_clean_eV": -3.3, "largest_move_of_a_slab_atom_Å": 0.71, "wavenumbers_cm-1": "121i 24 29 48 58 68 82 88 93 119 146 148 169 183 192 208 215 227 245 265 293 322 336 349 389 420 430 475 487 511 578 676 783 805 866 896 900 902 927 933 989 1009 1020 1084 1113 1120 1124 1155 1164 1282 1290 1314 1338 1343 1351 1354 1360 1370 1376 1413 1418 1419 1422 1427 1431 1438 1444 1451 1462 1481 2829 2913 2919 2935 2937 2961 2973 2980 2994 2998 3000 3003 3009 3013 3016 3025 3148", "structure_Å": "Al1 0.00 0.00 1.24; C2 -1.40 2.81 4.09; H3 -1.04 1.91 4.60; H4 -2.43 3.02 4.44; H5 -0.78 3.65 4.40; C6 -1.39 2.63 2.59; N7 -2.01 1.57 2.03; C8 -3.03 0.92 2.91; H9 -2.68 1.01 3.95; C10 -4.35 1.69 2.78; H11 -4.72 1.60 1.74; H12 -5.12 1.27 3.45; H13 -4.23 2.76 3.00; C14 -3.25 -0.57 2.71; H15 -3.73 -0.81 1.75; H16 -2.31 -1.14 2.78; H17 -3.92 -0.94 3.50; N18 -0.78 3.54 1.82; C19 0.21 4.52 2.34; H20 0.65 4.93 1.41; C21 1.40 3.87 3.06; H22 1.81 3.04 2.47; H23 1.17 3.49 4.06; H24 2.20 4.63 3.17; C25 -0.38 5.73 3.07; H26 0.37 6.53 3.09; H27 -0.68 5.53 4.11; H28 -1.26 6.10 2.52; I29 0.89 -0.37 3.61; Al(s) 0.60 1.54 -0.82; Cu(s) -2.02 1.22 -0.05; Al(s) -1.72 -1.40 -0.11; Al(s) -1.39 3.89 0.02"}}, "notes": ["Whatever has over nine atoms other than H is in a wider cell than the rest. Each energy is taken against its own cell's clean slab."], "run_times": ["a search for a fragment's poses with the learned potential PET-MAD (125 atoms): 1,533 s on 16 vCPUs (Intel Xeon).", "a search for a step's saddles with the learned potential PET-MAD (125 atoms): 2,913 s on 16 vCPUs (Intel Xeon).", "rev-vdW-DF2 search for a saddle and its ends in our DFT code, with the learned potential PET-MAD choosing the steps, 3 runs (125 atoms): 2,145 to 8,344 s each on 16 vCPUs (AMD EPYC, Intel Xeon).", "rev-vdW-DF2 relaxation of a slab in our DFT code (96 atoms): 142 s on 16 vCPUs (Intel Xeon).", "rev-vdW-DF2 single point on a slab in our DFT code, with a search for lower electronic states, 3 runs (96 to 125 atoms): 40 to 200 s each on 16 vCPUs (Intel Xeon).", "r²SCAN+rVV10 single point on a slab in our DFT code, with a search for lower electronic states, 2 runs (96 to 125 atoms): 136 to 175 s each on 16 vCPUs (Intel Xeon).", "optB88-vdW single point on a slab in our DFT code, with a search for lower electronic states, 2 runs (96 to 125 atoms): 31 to 78 s each on 16 vCPUs (AMD EPYC, Intel Xeon).", "RPBE single point on a slab in our DFT code, with a search for lower electronic states, 2 runs (96 to 125 atoms): 27 to 71 s each on 16 vCPUs (AMD EPYC, Intel Xeon).", "searches for saddles and their ends with a learned potential, and not DFT (125 atoms): 19 s on one shared H100.", "rev-vdW-DF2 relaxation of a held top in our DFT code, with the learned potential PET-MAD choosing the steps (125 atoms): 353 s on 16 vCPUs (Intel Xeon).", "rev-vdW-DF2 force constants of an adsorbate by finite differences in our DFT code, 5 runs (125 atoms): 858 to 4,347 s each on 16 vCPUs (AMD EPYC, Intel Xeon)."]}